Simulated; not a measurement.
{"formula": "ZnIn2S4", "space_group": "P6_3mc", "property": "second-order optical susceptibility", "method": {"name": "r²SCAN perturbation theory to third order, for the electrons at low frequency with the ions held, on the structure from r²SCAN+rVV10", "program": "The DFT code, with our own scripts for the figures over directions", "known_error": "The error of these figures isn't known, since our tests against measurement counted no such run."}, "notes": ["The response has local fields but no excitons, and keeps r²SCAN's own gap, which is about 0.5 eV on its k-mesh, though a mesh can miss the band edges.", "The remaining notes are on the crystal's structure and ground state.", "A real form can lie above another if it is made at high pressure or temperature. DFT can also misrank two forms, as r²SCAN puts rutile above anatase, and hcp Co above bcc."], "caution": "Some of these results are doubtful; see the notes after them.", "values": {"powder_d_pm_per_V": null, "largest_d_with_pump_and_harmonic_polarised_alike_pm_per_V": null}, "structure": {"cell": {"a": 3.875, "c": 24.458}, "sites": [["Zn", "2a", 0, 0, 0], ["In", "2b", "1/3", "2/3", 0.1562], ["In", "2b", "1/3", "2/3", 0.8187], ["S", "2a", 0, 0, 0.1051], ["S", "2a", 0, 0, 0.3619], ["S", "2b", "1/3", "2/3", 0.7189], ["S", "2b", "1/3", "2/3", 0.9791]], "relaxed_in": "r²SCAN+rVV10", "starting_structure": "a measured one from the Crystallography Open Database"}, "ground_state": {"method": "r²SCAN+rVV10", "program": "dft", "energy_above_hull_meV_per_atom": 79, "magnetic_order": "none"}, "notes_on_the_results": {"notes": ["This run failed a check, so its figures are only in these notes, as calculated, and aren't given as values. In r²SCAN+rVV10 the least direct gap is only 0.54 eV, under our limit of 0.7 eV, below which a response of third order depends strongly on the gap, and may not be converged.", "d = χ⁽²⁾/2 in pm/V, with x along a and z along c: d₃₃ = +81.7, d₃₁ = +43.5, and symmetry gives the rest.", "Kurtz and Perry's root mean square over orientations, as for a powder, is 62.5 pm/V. With the pump and its harmonic polarised alike, d reaches 82.1 pm/V, at θ = 18° from z, at any φ.", "The electrons' refractive index at low frequency is 2.574 for light polarised across c and 2.675 along it. Miller's ratio, the powder's d over the cube of the mean susceptibility of 5.80, is 0.320 pm/V. The run bounds its own numerical error at 0.22 pm/V in an entry of d.", "The remaining notes are on the crystal's structure and ground state.", "The crystal's relaxation moved far from the starting structure.", "The crystal lies 79 meV per atom above another structure of this formula, one from the Materials Project in space group Fd-3m.", "At its size, the gap in r²SCAN+rVV10 is typically 20 to 40% too narrow, by our tests, and can be under half the real one."]}, "run_times": {"this_property": ["r²SCAN DFPT Raman tensors and χ⁽²⁾ with their ground state (14 atoms, 36 k-points, 242-point k-mesh for the density and further k-points of its own for the field's response): 15 min on 16 vCPUs (Intel Xeon)."]}}